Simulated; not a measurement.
{"material": "amorphous SiO₂/largely crystalline HfO₂ with an oxide layer of 50% Ca and 50% Sr", "family": "dipole layers between amorphous silica and largely crystalline hafnia", "design": {"dopant": "Sr", "codopant": "Ca", "share": 50}, "added_cations_1e14_per_cm2": {"Ca": 3.63, "Sr": 3.63}, "method": "Learned potentials made this structure. NEP89 quenched the two films, and PET-MAD relaxed them, and then, with every mass set to 25 u, melted the middle of the stack at 5000 K, held it at 3200 K for 4.5 ps, cooled it to 1400 K in 9 ps and then to 100 K, and relaxed it. r²SCAN at 500 eV (PAW, Γ point, dipole correction) then relaxed it for up to 12 steps, towards 0.12 eV/Å. Atoms tagged 0 stayed where the potentials put them, and those tagged 2 moved as one body. The undoped stacks' and crystalline oxides' values were calculated beforehand in the DFT code, with the same PAW files. A threshold shift is the vacuum step of a blank, which is the same stack with a layer of HfO₂, less this stack's.", "check_against_measurements": "This method missed its check: for six elements, differences between mean shifts were 0.32 V off, where 0.25 was allowed and predicting no change gives 0.44. That supports a large change's direction, and not its size. The other quantities are unchecked. No measured shift was compared for Ca. Measured with Sr alone, in other stacks: the most negative of five caps of unknown dose (Kirsch et al., Applied Physics Letters, 2008), whose shifts were 0.25 to 0.6 V in size (Sivasubramani et al., VLSI Symposium 2007).", "limits": "There is no silicon channel, gate metal or fixed charge, and the layer was put at the interface by hand. The potentials have no explicit long-range electrostatics. PET-MAD's energies favour large dipoles more than r²SCAN's do, so it probably exaggerates differences between layers. The slab's free faces can set its gap. The melt's height is fixed by an assumed volume for each oxide, which the added thickness mostly repeats.", "note": "This is one small glass. Its step scatters from glass to glass by 0.6 to 1.2 V, depending on the layer, so only the mean of many is a prediction. A state's shares are as the DFT code divides it among the atoms, and another division would give other shares.", "zero_of_the_shifts": "The blank only adds HfO₂ to HfO₂, which should shift nothing, yet its vacuum step lies 0.26 ± 0.05 V from that of the stack with no layer, for an unknown cause. So the zero of these shifts is unsure by about that much, and those from the blank were mostly more negative than the measured ones.", "threshold_shift_of_all_cells_V": {"mean": -1.178, "standard_error": 0.075, "cells": 127, "mean_from_the_stack_with_no_layer": -0.917}, "r2SCAN": {"vacuum_step_hafnia_less_silica_eV": -1.085, "slab_gap_eV": 4.365, "highest_filled_state_shares": {"Si": 0.04, "O": 0.94, "Hf": 0.01, "Ca": 0.01, "Sr": 0.01}, "lowest_empty_state_shares": {"Si": 0.0, "O": 0.39, "Hf": 0.6, "Ca": 0.0, "Sr": 0.0}, "threshold_shift_V": -0.182, "largest_force_left_eV_per_angstrom": 0.055, "dopants": {"Ca": {"effective_coordination_number": 4.67, "oxygen_bond_angstrom": 2.326, "share_of_its_oxygens_on_Si": 0.38, "share_of_its_oxygens_on_Hf": 0.62}, "Sr": {"effective_coordination_number": 5.59, "oxygen_bond_angstrom": 2.522, "share_of_its_oxygens_on_Si": 0.55, "share_of_its_oxygens_on_Hf": 0.5}}, "Si_O_Si_bridges": 44, "oxygens_on_one_Si": 8, "O_O_bonds": 0}, "structure_from_the_learned_potentials": {"cell_angstrom": [10.5, 10.5, 29.0], "elements": "Si O Si O O O O O O Si O O Si O O O Si O O O Si O O O Si O O O O O Si O Si Si Si Si Si Si O O O O O Si Si O O O Si O O Si O Si Si O O Si O Si O O O O Si O O O O O Si O O O O Hf O O O O Hf O O Hf O Hf Hf O O O O O Hf O Hf O Hf O Hf Hf Hf O Hf O Hf O Hf O Hf O O Hf O O Hf O Hf O O O O O O Hf Hf Hf Hf O O O O Hf O O O O O O O O O Hf O O O Ca Sr O O Sr Sr O O Sr Ca Ca O Ca O O", "tags": "1101011001111011100000001111101011110001110010010010100110011011100100011222211212221212111121121112121222112221121122111211122112222222111122121111111111111111", "positions_angstrom": [[8.935, 4.79, 13.098], [8.826, 4.318, 14.618], [9.562, 9.841, 6.552], [1.154, 6.704, 11.844], [8.583, 8.67, 5.944], [0.002, 4.453, 12.61], [1.242, 2.852, 9.818], [3.155, 3.699, 8.107], [9.185, 4.072, 5.847], [3.86, 5.556, 11.549], [2.451, 0.579, 9.88], [10.196, 8.701, 12.064], [7.471, 8.233, 9.804], [2.905, 9.26, 7.84], [4.113, 9.287, 10.245], [6.069, 3.174, 10.277], [2.729, 9.527, 9.448], [1.441, 1.63, 7.543], [7.373, 2.01, 6.026], [2.531, 6.176, 7.557], [7.741, 3.559, 6.478], [5.068, 5.57, 7.837], [2.299, 7.861, 5.616], [6.284, 1.317, 8.298], [1.242, 1.423, 10.608], [2.741, 4.834, 12.515], [7.977, 9.745, 10.148], [5.317, 4.986, 11.916], [8.595, 0.719, 12.273], [8.574, 0.166, 7.569], [8.185, 10.273, 13.545], [7.752, 3.458, 8.134], [4.86, 8.382, 11.394], [7.032, 2.478, 9.196], [6.249, 3.66, 11.851], [8.82, 0.521, 10.668], [7.122, 0.737, 7.042], [2.515, 6.272, 5.939], [0.587, 4.054, 7.562], [1.565, 1.635, 12.145], [5.707, 2.567, 12.868], [3.497, 5.435, 9.979], [2.121, 0.061, 5.638], [1.067, 1.28, 5.974], [8.886, 7.775, 12.162], [4.037, 5.784, 5.462], [10.129, 0.573, 5.639], [1.585, 8.593, 10.114], [3.575, 5.255, 8.391], [0.416, 9.106, 7.064], [7.812, 4.153, 12.118], [7.108, 8.424, 6.643], [8.925, 6.452, 13.127], [5.492, 5.781, 6.276], [1.964, 9.177, 6.514], [6.095, 7.818, 10.509], [5.201, 9.257, 12.659], [1.657, 3.068, 8.279], [7.347, 8.009, 8.202], [1.279, 5.5, 12.91], [8.517, 7.3, 10.652], [6.373, 9.893, 6.483], [3.942, 7.129, 11.872], [1.256, 5.998, 14.452], [1.259, 8.33, 11.699], [0.985, 2.749, 5.265], [1.237, 5.369, 5.391], [8.24, 1.858, 10.032], [6.233, 7.219, 6.01], [6.572, 4.59, 5.95], [0.334, 4.105, 5.962], [10.393, 0.546, 10.341], [0.398, 8.12, 16.254], [2.381, 8.192, 21.915], [0.618, 3.258, 23.73], [4.13, 7.078, 22.202], [5.876, 5.672, 21.716], [0.611, 1.144, 19.91], [2.448, 3.922, 18.087], [7.634, 0.452, 23.667], [5.922, 0.306, 19.456], [4.126, 3.262, 23.728], [0.625, 0.449, 23.673], [4.124, 1.827, 22.203], [4.433, 4.319, 19.545], [0.63, 7.075, 22.208], [9.294, 5.399, 19.664], [7.622, 3.261, 23.726], [7.695, 6.9, 20.055], [1.15, 0.187, 15.876], [2.355, 6.487, 17.95], [7.616, 4.4, 19.308], [9.373, 4.411, 23.303], [7.639, 1.542, 20.088], [6.019, 5.542, 19.645], [2.369, 0.415, 21.718], [9.167, 0.346, 19.568], [0.641, 6.835, 20.082], [9.791, 9.87, 16.394], [2.372, 4.41, 23.303], [2.52, 0.233, 19.628], [5.874, 2.943, 21.908], [0.69, 7.687, 18.237], [4.123, 5.702, 23.669], [0.62, 1.825, 22.201], [4.137, 8.51, 23.73], [7.547, 8.132, 18.249], [0.452, 4.316, 19.646], [5.875, 4.412, 23.297], [7.63, 8.511, 23.728], [5.881, 8.195, 21.906], [4.135, 8.078, 18.249], [9.689, 9.065, 18.513], [9.373, 5.671, 21.722], [2.38, 5.278, 19.571], [5.929, 6.756, 18.049], [9.383, 9.663, 23.299], [9.384, 8.193, 21.915], [4.097, 1.617, 20.072], [2.742, 1.298, 17.896], [2.096, 9.076, 18.587], [0.635, 8.508, 23.735], [3.799, 8.124, 16.295], [4.198, 2.774, 18.283], [2.676, 1.486, 15.873], [7.626, 1.827, 22.197], [5.883, 9.66, 23.298], [9.476, 6.361, 17.894], [9.52, 10.319, 14.458], [5.878, 0.418, 21.716], [7.621, 5.704, 23.675], [7.63, 7.078, 22.202], [4.127, 0.452, 23.672], [2.371, 2.939, 21.918], [9.379, 0.418, 21.712], [2.367, 5.667, 21.72], [4.241, 9.611, 19.7], [1.455, 2.985, 15.466], [4.066, 6.806, 20.013], [5.771, 1.596, 17.942], [0.624, 5.7, 23.68], [2.382, 9.66, 23.304], [5.878, 9.274, 17.858], [9.372, 2.945, 21.91], [7.553, 9.568, 19.682], [5.864, 2.097, 15.064], [3.9, 0.746, 12.307], [7.876, 8.74, 13.025], [4.155, 3.08, 16.241], [5.693, 9.014, 15.101], [10.445, 2.109, 13.801], [3.999, 0.598, 14.754], [9.278, 0.933, 17.605], [0.384, 2.737, 17.846], [2.135, 8.711, 14.902], [2.644, 4.883, 16.004], [8.158, 8.488, 16.338], [9.497, 6.458, 15.542], [7.034, 0.368, 14.45], [2.182, 9.138, 12.703]]}, "structure_after_r2SCAN": {"cell_angstrom": [10.5, 10.5, 29.0], "elements": "Si O Si O O O O O O Si O O Si O O O Si O O O Si O O O Si O O O O O Si O Si Si Si Si Si Si O O O O O Si Si O O O Si O O Si O Si Si O O Si O Si O O O O Si O O O O O Si O O O O Hf O O O O Hf O O Hf O Hf Hf O O O O O Hf O Hf O Hf O Hf Hf Hf O Hf O Hf O Hf O Hf O O Hf O O Hf O Hf O O O O O O Hf Hf Hf Hf O O O O Hf O O O O O O O O O Hf O O O Ca Sr O O Sr Sr O O Sr Ca Ca O Ca O O", "tags": "1101011001111011100000001111101011110001110010010010100110011011100100011222211212221212111121121112121222112221121122111211122112222222111122121111111111111111", "positions_angstrom": [[8.996, 4.686, 12.993], [8.907, 4.178, 14.5], [9.562, 9.841, 6.552], [1.218, 6.614, 11.779], [8.583, 8.67, 5.944], [0.05, 4.361, 12.479], [1.266, 2.824, 9.819], [3.155, 3.699, 8.107], [9.185, 4.072, 5.847], [3.918, 5.505, 11.538], [2.478, 0.531, 9.869], [10.231, 8.598, 12.006], [7.481, 8.195, 9.797], [2.905, 9.26, 7.84], [4.113, 9.198, 10.23], [6.058, 3.138, 10.256], [2.734, 9.478, 9.444], [1.441, 1.63, 7.543], [7.373, 2.01, 6.026], [2.531, 6.176, 7.557], [7.741, 3.559, 6.478], [5.068, 5.57, 7.837], [2.299, 7.861, 5.616], [6.284, 1.317, 8.298], [1.268, 1.38, 10.588], [2.794, 4.726, 12.442], [7.989, 9.706, 10.136], [5.364, 4.926, 11.926], [8.645, 0.657, 12.242], [8.574, 0.166, 7.569], [8.298, 10.169, 13.496], [7.752, 3.458, 8.134], [4.885, 8.322, 11.383], [7.045, 2.464, 9.189], [6.288, 3.598, 11.824], [8.844, 0.483, 10.634], [7.122, 0.737, 7.042], [2.515, 6.272, 5.939], [0.587, 4.054, 7.562], [1.606, 1.575, 12.123], [5.793, 2.488, 12.842], [3.534, 5.453, 9.973], [2.121, 0.061, 5.638], [1.067, 1.28, 5.974], [8.922, 7.679, 12.106], [4.037, 5.784, 5.462], [10.129, 0.573, 5.639], [1.578, 8.527, 10.052], [3.575, 5.255, 8.391], [0.416, 9.106, 7.064], [7.855, 4.086, 12.02], [7.108, 8.424, 6.643], [8.97, 6.346, 13.049], [5.492, 5.781, 6.276], [1.964, 9.177, 6.514], [6.11, 7.754, 10.491], [5.266, 9.229, 12.607], [1.657, 3.068, 8.279], [7.347, 8.009, 8.202], [1.329, 5.382, 12.816], [8.536, 7.236, 10.593], [6.373, 9.893, 6.483], [4.007, 7.062, 11.926], [1.314, 5.83, 14.364], [1.287, 8.242, 11.639], [0.985, 2.749, 5.265], [1.237, 5.369, 5.391], [8.247, 1.825, 10.02], [6.233, 7.219, 6.01], [6.572, 4.59, 5.95], [0.334, 4.105, 5.962], [10.414, 0.515, 10.292], [0.608, 7.95, 16.107], [2.608, 7.962, 21.757], [0.846, 3.029, 23.572], [4.357, 6.848, 22.044], [6.103, 5.442, 21.558], [0.833, 0.937, 19.773], [2.633, 3.711, 17.977], [7.862, 0.222, 23.509], [6.146, 0.11, 19.273], [4.353, 3.033, 23.57], [0.852, 0.22, 23.515], [4.351, 1.597, 22.046], [4.662, 4.123, 19.377], [0.857, 6.846, 22.05], [9.515, 5.207, 19.506], [7.849, 3.031, 23.568], [7.916, 6.69, 19.903], [1.317, 0.021, 15.756], [2.567, 6.276, 17.794], [7.847, 4.204, 19.119], [9.6, 4.181, 23.145], [7.856, 1.322, 19.924], [6.252, 5.324, 19.484], [2.596, 0.185, 21.56], [9.386, 0.119, 19.428], [0.863, 6.633, 19.923], [9.99, 9.686, 16.267], [2.599, 4.18, 23.145], [2.74, 0.024, 19.475], [6.101, 2.713, 21.75], [0.912, 7.484, 18.071], [4.35, 5.472, 23.512], [0.847, 1.595, 22.043], [4.364, 8.28, 23.572], [7.761, 7.922, 18.101], [0.66, 4.12, 19.525], [6.102, 4.182, 23.139], [7.857, 8.281, 23.57], [6.108, 7.965, 21.749], [4.352, 7.876, 18.114], [9.916, 8.864, 18.378], [9.6, 5.441, 21.564], [2.594, 5.084, 19.426], [6.152, 6.546, 17.893], [9.61, 9.433, 23.141], [9.611, 7.963, 21.757], [4.317, 1.41, 19.912], [2.929, 1.098, 17.752], [2.306, 8.87, 18.452], [0.862, 8.278, 23.578], [3.994, 7.918, 16.168], [4.383, 2.573, 18.14], [2.816, 1.344, 15.746], [7.853, 1.597, 22.039], [6.11, 9.43, 23.14], [9.69, 6.175, 17.739], [9.664, 10.19, 14.354], [6.105, 0.188, 21.558], [7.848, 5.474, 23.517], [7.857, 6.848, 22.044], [4.354, 0.222, 23.514], [2.598, 2.709, 21.76], [9.606, 0.188, 21.554], [2.594, 5.437, 21.562], [4.466, 9.414, 19.534], [1.574, 2.846, 15.378], [4.284, 6.601, 19.858], [5.958, 1.401, 17.747], [0.851, 5.47, 23.522], [2.609, 9.431, 23.146], [6.096, 9.068, 17.699], [9.6, 2.715, 21.752], [7.762, 9.353, 19.523], [6.02, 1.967, 15.038], [3.983, 0.71, 12.232], [7.926, 8.652, 12.969], [4.287, 2.93, 16.109], [5.878, 8.844, 14.999], [10.499, 2.031, 13.782], [4.135, 0.44, 14.661], [9.477, 0.734, 17.475], [0.567, 2.532, 17.764], [2.35, 8.582, 14.787], [2.781, 4.728, 15.885], [8.367, 8.281, 16.191], [9.642, 6.315, 15.432], [7.181, 0.246, 14.449], [2.228, 9.059, 12.61]]}, "run_times": ["melt and quench of 2 cells with the learned potential PET-MAD, 64 runs (160 atoms): 1,929 to 5,325 s each on 4 vCPUs (AMD EPYC, Intel Xeon).", "r²SCAN relaxation, 127 runs (160 atoms): 106 to 887 s each on 16 vCPUs (AMD EPYC, Intel Xeon).", "HSE06 single point, 4 runs (160 atoms): 398 to 723 s each on 16 vCPUs (AMD EPYC, Intel Xeon)."]}